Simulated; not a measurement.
{"what": "Modifying a surface, as before an etch: O replaced by 2 F, on bare bixbyite In₂O₃(111)", "coverage": "6 exchanges in the cell, which is 3.4 per nm², or 6 for each (1×1) cell of the unreconstructed face", "series": "The coverage changes, through 1, 3, 6, 9, 12 and 18 in the cell.", "method": "Plane-wave PAW DFT in our DFT code, with a smooth cutoff centred on 570 eV, a Γ-centred 2×2 mesh, a dipole correction, and Gaussian smearing of 0.02 eV, extrapolated to zero. Slabs and gases were relaxed in r²SCAN+rVV10. RPBE, rev-vdW-DF2 and HSE06 are single points on the r²SCAN+rVV10 structures and lattice, and of those only rev-vdW-DF2 has dispersion. The cell keeps the untreated lattice, so a modified layer can be strained. Energies have no zero-point, thermal or spin–orbit terms, and none is a barrier. Each slab's energy had a search for lower electronic states, spin-polarised ones included (a lighter one in HSE06). Each gas is the lowest of a few shapes, in each functional's own lowest spin, which needn't be the measured ground state.", "starting_surface": "In₄₈O₇₂, over 177.7 Å². The slab was cut from the bulk crystal, with 3 trilayers, of which the lowest is held. Its back is bare and relaxed.", "search": "Basin hopping with short anneals, on the learned potentials PET-MAD-XS and PET-MAD-S (1.6), which have no spin, tried 11,651 structures, with the added atoms on the surface, in its bonds and beneath it. From the lowest, 400 more were tried on another learned potential. The lowest structures from other starting surfaces and with other added elements were also tried here, first on a learned potential. The structure shown was missed by this coverage's own search, and taken from a slab with the same free atoms, which had been reached from another starting surface. The surface's own atoms could move, but none was added or lost beyond the exchange, which fixes only the net composition. A structure didn't count if a molecule had come off, if two like added atoms had bonded, if one lay among the held atoms, or if it stood over 6 Å above the starting top. DFT calculated 21 of them and relaxed 21, with PET-MAD-S choosing the optimiser's steps. The lowest in this cell needn't be the real surface's form, nor one that it can reach.", "known_errors": "This surface's values haven't been checked against measurements. On elemental metals, r²SCAN+rVV10 overbound 14 measured adatoms by a mean 12% of their bonds (0.41 eV), and RPBE erred by 5%. Against nine measured enthalpies of reactions among main-group gases, the bare electronic energies were off by a mean 2% (0.16 eV) in r²SCAN+rVV10, 8% in RPBE, 5% in rev-vdW-DF2 and 2% in HSE06. Against four of tungsten's fluorides, which also lack spin–orbit coupling, r²SCAN+rVV10 overbound by a mean 7% (0.9 eV). Removal energies haven't been checked against measurements, and aren't etch rates. They can jump by several eV between coverages, with how well the hole heals. Of about 1,600 whose remaining atoms another calculation also reached, a fifth were over 10% lower with the rest in its lowest known form. RPBE's removal energies can be far below the others'. In one test each on Si, TiN and HfO₂, relaxing the slabs in RPBE at its own volume raised them by 1, 5 and 19% (up to 0.65 eV), which closed under a fifth of that difference. A second search, twice as hard and from another seed, ended over 0.05 eV a cell above or below the first in 3 of 78 plain overlayers, and in 33 of 76 rebuilt layers. Those 33 differed by a median 3% of the mean reaction energy (0.04 eV), and four by over 10%. On the same structures and one k-point, VASP differed from our DFT code by a mean 0.7% in both 173 reaction energies (0.01 eV) and 100 removal energies (0.03 eV). Lower structures can still have been missed. A rebuilt layer's shift of levels depends on the structure that its search ended in, which all the methods share. In 76 such layers a second search moved it by a mean 22% (0.24 eV) in r²SCAN+rVV10, and by up to 2 eV, with a change of sign. It moved 78 plain overlayers' shifts by a mean 4%, and seven of those by 0.05 to 0.5 eV.", "lowest_structure_in_r²SCAN+rVV10": "Back bonds broken in the cell, besides those of the atoms that were exchanged: 0. Added atoms that lie beneath a neighbour: 2.", "reaction_energies_eV (negative is downhill)": [{"reaction": "O(surface) + 2 HF(g) → 2 F(surface) + H₂O(g)", "mean_from_the_starting_surface": {"r²SCAN+rVV10": -1.92, "RPBE": -1.26, "rev-vdW-DF2": -1.55, "HSE06": -1.6}, "methods_on_its_sign": "they agree", "mean_from_3_to_6_in_the_cell": {"r²SCAN+rVV10": -1.57, "RPBE": -0.83, "rev-vdW-DF2": -1.18, "HSE06": -1.22}}, {"reaction": "O(surface) + F₂(g) → 2 F(surface) + 1/2 O₂(g)", "mean_from_the_starting_surface": {"r²SCAN+rVV10": -5.06, "RPBE": -4.3, "rev-vdW-DF2": -4.55, "HSE06": -4.79}, "methods_on_its_sign": "they agree"}], "taking_off_an_atom": {"about": "The energy to take one atom of the surface into the gas, alone or with ligands from within 5 Å. PET-MAD-S ranked up to 12 unlike atoms that have enough within that reach, mostly with only their own and the nearest others, and DFT relaxed what the easiest of those left behind. That had no further search, so each value is an upper bound on its reaction's energy in this cell. A lone atom was taken from a modified site. Bonds and moves are net changes, since a like atom can drop into the hole. Only these products were tried.", "from_this_surface": [{"leaves_as": "InF₃(g)", "its_unpaired_electrons_in_r²SCAN+rVV10": 0, "energy_eV": {"r²SCAN+rVV10": 5.94, "RPBE": 3.1, "rev-vdW-DF2": 4.86, "HSE06": 4.46}, "methods_on_the_sign": "they agree", "bonds_cut": {"In–O": 3, "In–F": 4}, "its_ligands": "It had 3 of its 3 ligands already.", "atoms_tried": 12, "largest_move_of_the_rest_Å": 0.9}]}, "the_modified_layer": {"about": "All in r²SCAN+rVV10, as means over each group. For the surface's own atoms, two numbers are the values before and after the modification. Bonds are judged by distance. A back bond joins two of the starting surface's atoms, other than H and terminal groups, and counts as broken once it's 25% longer or another atom has gone into it. ICOHP (more negative for a stronger covalent bond, and not a bond energy) and the bond order ICOBI come from our DFT code's own, still provisional projection, and compare only between bonds of the same elements. Bader's charges are left out where their basins are in doubt. Löwdin's depend on the projection, and show only trends.", "added_atoms": [{"atoms": "6 F, bonded to 2 In", "height_over_those_Å": 1.16, "Bader_charge_e": -0.78, "Löwdin_charge_e": -0.52, "F–In": {"length_Å": 2.206, "range_Å": [2.13, 2.3], "ICOHP_eV": -3.07, "ICOBI": 0.31}}, {"atoms": "3 F, bonded to 3 In", "height_over_those_Å": 0.86, "Bader_charge_e": -0.79, "Löwdin_charge_e": -0.49, "F–In": {"length_Å": 2.285, "range_Å": [2.13, 2.55], "ICOHP_eV": -2.42, "ICOBI": 0.24}}, {"atoms": "2 F, bonded to 3 In, with at least one of those over 0.6 Å above it", "height_over_those_Å": -0.35, "Bader_charge_e": -0.8, "Löwdin_charge_e": -0.48, "F–In": {"length_Å": 2.258, "range_Å": [2.09, 2.54], "ICOHP_eV": -2.43, "ICOBI": 0.22}}, {"atoms": "1 F, bonded to 3 In", "height_over_those_Å": 0.1, "Bader_charge_e": -0.78, "Löwdin_charge_e": -0.47, "F–In": {"length_Å": 2.217, "range_Å": [2.09, 2.45], "ICOHP_eV": -2.72, "ICOBI": 0.24}}], "lowest_and_highest_added_atom_over_the_starting_top_Å": [-3.59, 0.52], "mean_distance_to_the_nearest_like_added_atom_Å": {"F": 2.88}, "the_surface's_atoms": [{"atoms": "11 In, bonded to 1 F of the added atoms", "rise_Å": -0.01, "Bader_charge_e": [1.93, 1.97], "change_of_Löwdin_charge_e": 0.04, "back_bonds_an_atom": {"before": 5.6, "kept": 4.9, "lost_in_the_exchange": 0.7}, "kept_back_bonds": {"to": "O", "length_Å": [2.188, 2.179], "ICOHP_eV": [-3.52, -3.62], "ICOBI": [0.43, 0.439]}}, {"atoms": "5 In, bonded to 2 F of the added atoms", "rise_Å": 0.04, "Bader_charge_e": [1.9, 2.01], "change_of_Löwdin_charge_e": 0.09, "back_bonds_an_atom": {"before": 5.0, "kept": 4.0, "lost_in_the_exchange": 1.0}, "kept_back_bonds": {"to": "O", "length_Å": [2.162, 2.166], "ICOHP_eV": [-3.74, -3.71], "ICOBI": [0.469, 0.453]}}, {"atoms": "3 In, bonded to 3 F of the added atoms", "rise_Å": 0.13, "Bader_charge_e": [1.91, 2.05], "change_of_Löwdin_charge_e": 0.13, "back_bonds_an_atom": {"before": 5.3, "kept": 3.0, "lost_in_the_exchange": 2.3}, "kept_back_bonds": {"to": "O", "length_Å": [2.193, 2.148], "ICOHP_eV": [-3.43, -3.89], "ICOBI": [0.42, 0.47]}}], "broken_back_bonds_in_the_cell": 0}, "levels_eV": {"about": "The edges are the highest filled and lowest empty levels on the mesh, from the vacuum over the top face. The whole slab's are often states of its untreated back, so the upper half's take only levels with a third or more of their weight above about the starting slab's middle, and can jump by 1 eV or more as a level crosses that share. They are a thin slab's, which may be surface states, and aren't the bulk's ionisation energy or electron affinity.", "edges": {"r²SCAN+rVV10": {"before": {"whole_slab": [-6.5, -5.09], "upper_half": [-6.5, -5.09]}, "after": {"whole_slab": [-7.14, -5.69], "upper_half": [-7.55, -5.69]}}, "HSE06": {"before": {"whole_slab": [-7.18, -4.8], "upper_half": [-7.18, -4.8]}, "after": {"whole_slab": [-7.88, -5.43], "upper_half": [-8.25, -5.43]}}}, "rise_of_the_vacuum_level_over_the_held_atoms'_potential": {"r²SCAN+rVV10": 0.66, "RPBE": 0.67, "rev-vdW-DF2": 0.65, "HSE06": 0.71}}, "other_structures": {"others_that_r²SCAN+rVV10_relaxed_to_within_0.01_to_0.2_eV_a_cell": 1, "some_with_other_sites_or_bonds (which needn't be the next lowest)": [{"r²SCAN+rVV10_energy_above_this_one_eV_a_cell": 0.18, "added_atoms": "7 F bonded to 2 In; 2 F bonded to 3 In; 2 F bonded to 3 In, with at least one of those over 0.6 Å above it; 1 F bonded to 2 In, with at least one of those over 0.6 Å above it. Broken bonds of the surface's own: 1. New ones: 1."}, {"r²SCAN+rVV10_energy_above_this_one_eV_a_cell": 0.33, "added_atoms": "6 F bonded to 2 In; 6 F bonded to 3 In. Broken bonds of the surface's own: 0."}]}, "structure": {"about": "Relaxed in r²SCAN+rVV10, in Cartesian Å, and without its 28 deepest atoms.", "cell": [[14.324, 0.0, 0.0], [-7.162, 12.405, 0.0], [0.0, 0.0, 27.0]], "added": ["F 4.54 4.70 10.47", "F -4.10 8.24 10.26", "F 1.73 4.82 10.23", "F 1.93 12.11 10.21", "F 5.52 11.81 10.20", "F -5.54 11.45 10.01", "F 0.09 1.91 10.00", "F 0.22 8.01 9.94", "F 6.76 4.47 9.16", "F 5.27 6.62 8.48", "F 9.27 0.51 7.88", "F 3.73 6.59 6.36"], "others": ["O 6.97 8.34 9.72", "O 3.56 8.15 9.69", "O 3.60 1.85 9.61", "O 9.14 5.21 9.51", "O 10.73 2.27 9.46", "O -1.84 11.60 9.44", "O 7.11 1.98 9.42", "O -1.95 5.10 9.42", "In 3.35 6.04 9.33", "In 10.94 0.16 9.16", "In 8.84 3.17 9.13", "In 8.74 9.37 9.11", "In 5.19 3.09 9.11", "In 1.86 2.96 9.04", "In 0.09 12.37 8.98", "In -3.59 6.42 8.95", "In 7.46 6.45 8.94", "In 14.30 0.02 8.89", "In 5.25 9.14 8.79", "In 1.89 8.95 8.78", "In -0.25 6.13 8.78", "In -3.71 12.34 8.75", "In -1.76 3.12 8.73", "In -1.76 9.66 8.68", "O 0.36 10.33 8.43", "O -1.94 7.64 8.37", "O 3.72 10.62 8.27", "O 1.68 6.78 8.22", "O -3.91 10.26 8.16", "O 3.38 4.23 8.16", "O 0.22 3.89 8.12", "O 7.09 10.49 8.04", "O 9.09 7.60 8.03", "O 12.65 1.00 7.98", "O 1.63 0.96 7.95", "O 8.84 3.18 7.00", "O 5.52 3.04 6.98", "O 7.18 6.05 6.86", "O 6.88 0.12 6.75", "O 10.83 5.89 6.71", "O 5.20 8.96 6.59", "O -3.27 12.40 6.57", "O 1.89 9.03 6.56", "O 12.35 3.37 6.55", "O -0.38 6.21 6.53", "O -1.62 9.59 6.49", "In 0.29 10.48 6.14", "In -2.06 7.44 6.13", "In 3.79 4.24 6.12", "In 1.60 6.94 6.09", "In 3.56 10.33 6.05", "In 9.02 6.95 6.05", "In 7.14 4.11 6.02", "In -0.02 4.14 6.00", "In -3.60 10.33 5.99", "In 8.66 1.17 5.99", "In 6.87 10.21 5.91", "In 12.54 1.34 5.85", "In 2.02 0.85 5.84", "In 10.50 4.01 5.76", "In 5.37 1.26 5.76", "In 5.70 7.10 5.72", "O 5.29 11.66 5.52", "O -5.62 11.16 5.50", "O 0.27 1.96 5.49", "O 1.92 4.87 5.37", "O 2.00 11.63 5.33", "O -3.90 8.32 5.31", "O 3.45 2.36 5.22", "O 10.51 1.82 5.21", "O 7.51 8.25 5.21", "O 5.42 5.04 4.98", "O 8.79 5.09 4.92", "O 7.18 2.24 4.91", "O -1.63 7.36 4.07", "O 0.03 10.13 4.07", "O 1.60 7.31 4.07", "O -3.33 10.58 3.85", "O 3.67 9.99 3.85", "O -0.35 4.23 3.85", "O 11.08 4.04 3.60", "O 5.28 7.58 3.59", "O 5.12 0.78 3.59", "O 6.80 10.41 3.37", "O 1.90 0.68 3.37", "O 12.78 1.31 3.37"]}, "run_times": ["r²SCAN+rVV10 relaxation of the starting surface in our DFT code, with other functionals' single points (120 atoms): 1,735 s on 16 vCPUs (Intel Xeon).", "r²SCAN+rVV10 relaxations of a gas in our DFT code, with other functionals' single points, 5 runs (2 to 4 atoms): 143 to 1,851 s each on 8 vCPUs (AMD EPYC, Intel Xeon).", "relaxations with the treatment undone, on the learned potential PET-MAD-S (1.6): 149 s on 16 vCPUs (Intel Xeon Platinum 8488C).", "HSE06 single points in our DFT code, from r²SCAN+rVV10's states (120 atoms): 53 s on one H200.", "basin hopping on the learned potentials PET-MAD-XS and PET-MAD-S (1.6), 2 runs (126 atoms): 2,690 to 3,090 s each on 16 vCPUs (AMD EPYC).", "random changes to structures, with no calculation, 2 runs: 6 to 8 s each on 4 vCPUs (AMD EPYC).", "relaxations with a learned potential, and not DFT, 3 runs (126 atoms): 2 to 24 s each on one shared H100.", "r²SCAN+rVV10 relaxations of a coverage's candidates in our DFT code, with other functionals' single points, 2 runs (126 atoms): 949 to 3,571 s each on 16 vCPUs (AMD EPYC).", "r²SCAN+rVV10 relaxations of the surfaces that products leave behind, in our DFT code, with other functionals' single points (122 atoms): 1,689 s on 16 vCPUs (AMD EPYC 9755).", "HSE06 single points in our DFT code, from r²SCAN+rVV10's states (122 atoms): 98 s on one H100."]}